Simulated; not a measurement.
{"formula": "Y4Pd3Ge", "space_group": "Pmm2", "property": "relaxed structure and formation energy", "method": {"name": "r²SCAN", "program": "dft", "known_error": "On alloys and other crystals with few anions or none in our tests, it missed measured formation enthalpies by 0.05 eV per atom and volumes by 1.5% on average. Its competing phases and elements may have used any of our builds. Put on one zero, their energies agreed within 0.13 meV per atom in nine of ten, but about one magnetic run in fifty ended in another state."}, "notes": ["A learned potential took the relaxation's first steps, and DFT finished it. No distortion of lower symmetry was looked for, except any that an order of spins or orbitals brings, so the crystal may be unstable against one.", "The hull is built from a list of measured and predicted phases of these elements, in the same method. Most of those were relaxed by a learned potential and then loosely by DFT, which in a few left the potential's cell as it was.", "In our tests the cohesive energies of 22 transition metals missed by 0.4 eV per atom on average, and a compound carries its elements' errors in proportion.", "The states at the Fermi level are averaged over about 0.1 eV.", "A label such as Y1 counts that element's sites, in the structure's order.", "The formation energy is relative to hcp Y (ferromagnetic in r²SCAN, unlike the real metal; the moments lower that metal by about 40 meV per Y atom), fcc Pd (ferromagnetic in r²SCAN, unlike the real metal; the moments lower that metal by about 10 meV per Pd atom) and diamond Ge.", "Our list of phases has no other structure of this formula, so none was compared."], "structure": {"cell": {"a": 3.902, "b": 4.343, "c": 10.699}, "sites": [["Y", "1a", 0, 0, 0], ["Y", "1b", 0, 0.5, 0.2773], ["Y", "1c", 0.5, 0, 0.498], ["Y", "1d", 0.5, 0.5, 0.7749], ["Pd", "1a", 0, 0, 0.7217], ["Pd", "1b", 0, 0.5, 0.5534], ["Pd", "1c", 0.5, 0, 0.2185], ["Ge", "1d", 0.5, 0.5, 0.0546]], "relaxed_in": "r²SCAN", "before_relaxation": {"source": "a calculated one from the Alexandria database", "space_group": "Pmm2", "cell": {"a": 3.865, "b": 4.409, "c": 10.755}, "sites": [["Y", "1a", 0, 0, 0], ["Y", "1b", 0, 0.5, 0.2791], ["Y", "1c", 0.5, 0, 0.4996], ["Y", "1d", 0.5, 0.5, 0.7768], ["Pd", "1a", 0, 0, 0.7227], ["Pd", "1b", 0, 0.5, 0.5537], ["Pd", "1c", 0.5, 0, 0.2194], ["Ge", "1d", 0.5, 0.5, 0.0555]]}}, "values": {"formation_energy_eV_per_atom": -0.93, "energy_above_hull_meV_per_atom": 24, "cohesive_energy_eV_per_atom": 5.01, "band_gap_eV": 0.0, "states_at_fermi_level_per_eV_per_atom": 0.68, "unenhanced_sommerfeld_coefficient_mJ_per_K2_per_mol_of_atoms": 1.6, "density_g_per_cm3": 6.85, "volume_Å3_per_atom": 22.67, "magnetic_order": "none", "dimensions_of_bonding": 3, "is_polar": true, "nearest_neighbours_Å": {"Pd–Ge": 2.79, "Pd–Pd": 2.82, "Y–Pd": 2.95, "Y–Ge": 2.98}, "neighbours": {"Y1": "4 Ge at 2.98 Å, 3 Pd (1 at 2.98 and 2 at 3.05 Å) and 6 Y (2 at 3.68 and 4 at 3.78 Å)", "Y2": "5 Pd (1 at 2.95 and 4 at 2.99 Å), 2 Ge at 3.08 Å and 6 Y (2 at 3.68 and 4 at 3.75 Å)", "Y3": "7 Pd (4 at 2.98, 1 at 2.99 and 2 at 3.09 Å) and 6 Y (2 at 3.67 and 4 at 3.75 Å)", "Y4": "6 Pd (4 at 2.97 and 2 at 3.07 Å), 1 Ge at 2.99 Å and 2 Y at 3.67 Å", "Pd1 and Pd2": "2 Pd at 2.82 Å and 7 Y at 2.95 to 3.09 Å", "Pd3": "2 Ge at 2.79 Å and 7 Y (5 at 2.99 and 2 at 3.05 Å)", "Ge": "2 Pd at 2.79 Å and 7 Y (4 at 2.98, 1 at 2.99 and 2 at 3.08 Å)"}, "shortest_distances_of_other_pairs_Å": {"Ge–Ge": 3.9}, "lowest_mixture_of_other_formulas": [{"formula": "YPd", "space_group": "Cmcm", "share_of_atoms": 0.688, "formation_energy_eV_per_atom": -0.921, "structure_is_from": "the Materials Project"}, {"formula": "Y4Ge3", "space_group": "I-43d", "share_of_atoms": 0.219, "formation_energy_eV_per_atom": -1.013, "structure_is_by_analogy": true}, {"formula": "YPdGe", "space_group": "Pmmn", "share_of_atoms": 0.094, "formation_energy_eV_per_atom": -1.053, "structure_is_by_analogy": true}], "energy_above_that_mixture_meV_per_atom": 24}, "notes_on_the_results": {"notes": ["The relaxed crystal is itself among the listed phases, one from Alexandria.", "No lower state came from starting with parallel or opposed spins."]}, "run_times": {"relaxation_and_ground_state": ["The learned potential PET-MAD, first guess at the structure, which DFT may not use (8 atoms): 12 s on 4 vCPUs (AMD EPYC).", "r²SCAN single point, 9 runs (8 atoms): from 13 s (192 k-points, light settings) to 40 s (192 k-points, spin-polarised, light settings) on 4 vCPUs (AMD EPYC), summing to 4.3 min.", "r²SCAN single point, 2 runs (16 atoms, 96 k-points, spin-polarised, light settings): 21 to 36 s each on 16 vCPUs (AMD EPYC).", "r²SCAN relaxation, 2 runs (8 atoms): 14 s (210 k-points, 5 steps) and 19 s (528 k-points, 4 steps) on 16 vCPUs (AMD EPYC).", "r²SCAN single point with band energies (8 atoms, 240 k-points, bands at 237 k-points): 15 s on 16 vCPUs (AMD EPYC).", "Together these used 46 vCPU-minutes."]}}